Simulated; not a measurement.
{"material": "amorphous Si₃₀Te₇₀ oxide", "nominal_atomic_percent": {"O": 66.67, "Si": 10.0, "Te": 23.33}, "how_its_cells_were_made": "The learned potential PET-MAD-S 1.6 cooled 6 melts of about 100 atoms (starting temperature 3200 to 3800 K) at 70 to 84 K/ps, with its pressure corrected to DFT's, to 45% of their starting temperature, and then to 300 K in a few ps. VASP, in r²SCAN+rVV10 without spin, then relaxed each glass's atoms and volume at 0 K. Springs kept the hot anions from pairing. So fast a quench leaves more disorder than a real glass has, and the composition may really crystallise or unmix.", "cell": "Number 1 of 6. One cell's values scatter about the glass's.", "atoms_in_the_cell": {"O": 66, "Si": 10, "Te": 23}, "structure": {"method": "A learned potential's quench, last relaxed in r²SCAN+rVV10 by our DFT code.", "cubic_cell_side_angstrom": 11.395, "positions_angstrom": {"O": [[11.32, 8.47, 5.01], [3.3, 9.18, 8.93], [9.14, 3.36, 1.93], [3.42, 8.26, 2.29], [8.77, 7.81, 4.25], [1.15, 2.12, 7.84], [5.1, 0.59, 7.34], [9.25, 9.34, 1.09], [8.94, 10.11, 5.82], [1.26, 1.45, 2.05], [10.12, 4.24, 8.47], [2.08, 7.09, 10.04], [3.39, 2.28, 0.41], [5.28, 3.54, 1.63], [8.11, 5.25, 6.76], [7.85, 10.49, 3.07], [5.82, 7.21, 7.69], [1.48, 11.27, 4.23], [1.29, 4.84, 7.78], [6.1, 4.77, 8.49], [6.4, 5.29, 3.17], [7.29, 3.5, 5.07], [6.44, 11.32, 5.13], [1.54, 6.49, 1.66], [1.26, 7.22, 6.94], [6.13, 6.48, 10.86], [4.24, 9.53, 0.08], [1.74, 3.58, 9.97], [7.36, 4.23, 11.0], [3.86, 0.28, 9.98], [9.63, 5.9, 2.28], [4.16, 1.2, 4.7], [11.16, 8.34, 10.69], [5.64, 0.94, 0.48], [11.34, 5.66, 11.09], [3.51, 3.55, 7.96], [9.05, 10.78, 8.53], [3.76, 7.84, 6.21], [10.98, 5.91, 4.32], [3.89, 5.7, 2.44], [9.9, 3.58, 4.58], [0.24, 10.37, 2.03], [2.15, 6.96, 4.17], [8.93, 6.83, 10.86], [8.57, 1.27, 4.38], [10.62, 6.78, 8.77], [4.25, 5.22, 5.94], [11.35, 11.2, 6.96], [2.88, 10.79, 2.0], [6.44, 11.34, 9.62], [8.16, 2.19, 9.27], [5.52, 2.43, 9.68], [9.47, 0.64, 1.14], [9.18, 2.29, 6.72], [1.24, 3.84, 1.06], [6.61, 9.75, 7.36], [6.5, 6.79, 5.27], [4.36, 3.6, 3.98], [6.53, 1.42, 2.8], [10.25, 2.71, 10.82], [2.36, 2.95, 5.6], [8.37, 7.84, 7.06], [5.4, 10.03, 2.35], [2.61, 0.19, 6.68], [1.79, 10.06, 10.64], [7.09, 8.01, 1.61]], "Si": [[2.78, 6.85, 2.67], [10.49, 6.88, 10.43], [1.46, 11.35, 2.65], [1.96, 3.43, 8.35], [4.98, 4.59, 2.9], [3.41, 10.15, 10.23], [7.28, 0.45, 3.86], [8.7, 2.65, 5.22], [5.31, 0.96, 10.27], [3.98, 9.64, 1.69]], "Te": [[10.12, 9.83, 7.3], [4.75, 1.72, 2.03], [7.46, 6.32, 8.16], [5.59, 4.29, 10.24], [1.2, 1.22, 5.98], [7.66, 5.45, 4.7], [7.52, 6.23, 0.69], [10.59, 4.39, 2.95], [1.84, 8.32, 5.52], [9.86, 2.3, 8.59], [11.01, 5.56, 7.33], [7.2, 9.87, 1.39], [1.36, 8.66, 9.33], [10.51, 10.57, 0.5], [1.81, 5.44, 0.0], [7.44, 8.76, 5.65], [1.55, 2.16, 0.2], [8.67, 2.36, 0.37], [4.2, 3.19, 5.94], [4.06, 6.43, 7.38], [10.46, 7.57, 3.49], [7.05, 0.13, 7.79], [4.41, 11.13, 5.78]]}}, "density": {"method": "The volume that VASP's r²SCAN+rVV10 gave after the learned potential's quench.", "known_error": "It was 4% from the measured density (root mean square) in 45 oxide glasses and dense films.", "g_per_cm3": 4.79}, "thermal_conductivity": {"method": "Calculated by the harmonic theory of Allen and Feldman, in r²SCAN+rVV10 without spin, by our plane-wave PAW DFT code. That relaxed the cell's atoms again at its volume, to 0.003 eV/Å, and found its force constants by perturbation theory, at 500 eV and Γ. They were interpolated to 4×4×4 wavevectors, with the long-ranged forces of the Born charges. A mode's diffusivity sums its couplings to the others by the heat flux, and we gave that sum's delta function a Gaussian's standard deviation of 1.1 meV, which is four spacings of the lower half of the modes. The modes have Bose–Einstein statistics, and the structure is frozen at every temperature. Anharmonicity, the long free paths of sound waves, any electrons' heat and a film's interfaces are left out.", "known_error": "It usually reads low, and it failed its check on films. For about 55 bulk oxide glasses at room temperature, it gave a median 0.8 of the measured value, and 0.65 to 1.1 for eight in ten. About a quarter of those were measured as diffusivities, which we multiplied by our own heat capacities. For 19 oxide and nitride films the median was 0.8 too, but that range was 0.5 to 1.6, and it predicted the changes between one laboratory's films no better than assuming none. In–Zn and In–Ga–Zn oxides read 0.45 to 0.75, and no oxide of Hf or Zr could be checked. Other temperatures are nearly unchecked, and the cold values can be much lower still, as Si₃N₄'s was at 100 K.", "at_300_k_w_per_m_k": 0.545, "along_x_y_and_z_at_300_k_w_per_m_k": [0.538, 0.565, 0.533], "by_temperature_w_per_m_k": {"100 K": 0.315, "150 K": 0.407, "200 K": 0.469, "250 K": 0.513, "300 K": 0.545, "400 K": 0.588, "500 K": 0.614, "600 K": 0.629}}, "dielectric_response": {"method": "Perturbation theory in r²SCAN+rVV10 by our DFT code, on a shifted 2×2×2 mesh, with the ions' part from the harmonic modes at Γ. One soft mode can dominate that part in a cell.", "known_error": "These weren't themselves checked against measurements. In 356 oxide cells both constants were a median 2% above those of a method in VASP, whose static constant erred by about 25% against measured oxides. That one was 1.6 to 1.8 times too high for five of nine films with much La or Zr, and only 0.4 to 0.6 of the four highest measured constants, those of Nb₂O₅, SrTa₂O₆, LaLuO₃ and a bismuth borate.", "electronic_dielectric_constant": 3.88, "static_dielectric_constant": 20.4, "mean_born_charges_e": {"O": -2.07, "Si": 3.74, "Te": 4.31}}, "run_times": ["r²SCAN+rVV10 relaxation, perturbation theory with a field and Allen–Feldman sums in our DFT code (99 atoms): 659 s on 16 vCPUs (AMD EPYC)."]}